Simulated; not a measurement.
{"formula": "LaNi3P2", "space_group": "C2/m", "property": "relaxed structure and formation energy", "method": {"name": "r²SCAN", "program": "dft", "known_error": "On magnetic metals in our tests, it missed measured formation enthalpies by 0.08 eV per atom and volumes by 2% on average. Its competing phases and elements may have used any of our builds. Put on one zero, their energies agreed within 0.13 meV per atom in nine of ten, but about one magnetic run in fifty ended in another state."}, "notes": ["A learned potential took the relaxation's first steps, and DFT finished it. No distortion of lower symmetry was looked for, except any that an order of spins or orbitals brings, so the crystal may be unstable against one.", "The hull is built from a list of measured and predicted phases of these elements, in the same method. Most of those were relaxed by a learned potential and then loosely by DFT, which in a few left the potential's cell as it was.", "In our tests the cohesive energies of 22 transition metals missed by 0.4 eV per atom on average, and a compound carries its elements' errors in proportion.", "The states at the Fermi level are averaged over about 0.1 eV.", "A label such as Ni1 counts that element's sites, in the structure's order.", "The formation energy is relative to double hcp La, ferromagnetic fcc Ni and black P (measured enthalpies usually start from red P or else from white P, which lies higher).", "Our list of phases has no other structure of this formula, so none was compared."], "caution": "Some of these results are doubtful; see the notes after them.", "values": {"formation_energy_eV_per_atom": -0.9, "energy_above_hull_meV_per_atom": 67, "cohesive_energy_eV_per_atom": 5.01, "band_gap_eV": 0.0, "states_at_fermi_level_per_eV_per_atom": 0.75, "unenhanced_sommerfeld_coefficient_mJ_per_K2_per_mol_of_atoms": 1.76, "density_g_per_cm3": 7.04, "volume_Å3_per_atom": 14.81, "magnetic_order": "ferromagnetic", "kind_of_order_is_decided_in_this_method": false, "net_moment_μB_per_formula_unit": 0.23, "dimensions_of_bonding": 3, "is_polar": false, "nearest_neighbours_Å": {"Ni–P": 2.19, "La–P": 3.03}, "neighbours": {"La": "7 P at 3.03 to 3.13 Å, 8 Ni at 3.15 to 3.40 Å and 4 La (2 at 3.79 and 2 at 3.88 Å)", "Ni1": "3 P (2 at 2.19 and 1 at 2.22 Å), 7 Ni at 2.52 to 2.69 Å and 2 La at 3.17 and 3.27 Å", "Ni2": "4 P (2 at 2.25 and 2 at 2.45 Å), 5 Ni (1 at 2.43, 2 at 2.55 and 2 at 2.68 Å) and 3 La (2 at 3.15 and 1 at 3.33 Å) [NiP₄ tetrahedron, angles 101 to 121°]", "Ni3": "3 P (1 at 2.21 and 2 at 2.32 Å), 6 Ni at 2.43 to 2.80 Å and 3 La (2 at 3.23 and 1 at 3.40 Å) [1 more P at 2.95 Å]", "P1": "6 Ni at 2.22 to 2.45 Å and 3 La (2 at 3.03 and 1 at 3.11 Å)", "P2": "4 Ni (2 at 2.19, 1 at 2.21 and 1 at 2.25 Å) and 4 La (2 at 3.09 and 2 at 3.13 Å)"}, "lowest_mixture_of_other_formulas": [{"formula": "LaNi5P3", "space_group": "Cmcm", "share_of_atoms": 0.75, "formation_energy_eV_per_atom": -0.864, "structure_is_from": "the Materials Project"}, {"formula": "LaNiP", "space_group": "P6_3/mmc", "share_of_atoms": 0.25, "formation_energy_eV_per_atom": -1.277}], "energy_above_that_mixture_meV_per_atom": 67}, "structure": {"cell": {"a": 14.468, "b": 3.787, "c": 7.094, "beta": 113.87}, "sites": [["La", "4i", 0.1498, 0, 0.0653], ["Ni", "4i", 0.0448, 0, 0.3803], ["Ni", "4i", 0.3143, 0, 0.5567], ["Ni", "4i", 0.4051, 0, 0.3341], ["P", "4i", 0.1873, 0, 0.6628], ["P", "4i", 0.4763, 0, 0.7865]], "relaxed_in": "r²SCAN", "before_relaxation": {"source": "a calculated one from the Alexandria database", "space_group": "C2/m", "cell": {"a": 14.519, "b": 3.818, "c": 6.998, "beta": 114.08}, "sites": [["La", "4i", 0.1542, 0, 0.0696], ["Ni", "4i", 0.0413, 0, 0.3679], ["Ni", "4i", 0.3162, 0, 0.5579], ["Ni", "4i", 0.4077, 0, 0.3295], ["P", "4i", 0.1845, 0, 0.6587], ["P", "4i", 0.4788, 0, 0.8129]]}}, "notes_on_the_results": {"notes": ["Through its 7 P, La shares faces with 3 La, edges with 4 La and 8 Ni, and corners with 18 Ni. Through its 3 P, Ni1 shares edges with 2 La and 2 Ni, and corners with 7 La and 7 Ni (Ni–P–Ni 71 to 120°). Through its 4 P, Ni2 shares edges with 3 La and 5 Ni, and corners with 7 La and 8 Ni (Ni–P–Ni 101 to 141°). Through its 3 P, Ni3 shares edges with 3 La and 1 Ni, and corners with 4 La and 11 Ni (Ni–P–Ni 71 to 141°).", "The relaxed crystal is itself among the listed phases, one from Alexandria.", "The magnetic order is undecided, since the lowest states are too close to rank with confidence. DFT often gives a metal weak moments that the real one lacks, so this one's may not be real."]}, "run_times": {"relaxation_and_ground_state": ["The learned potential PET-OMat, first guess at the structure, which DFT may not use (12 atoms): 15 s on 4 vCPUs (AMD EPYC).", "r²SCAN single point (12 atoms, 60 k-points, spin-polarised): 7 s on 16 vCPUs (AMD EPYC).", "r²SCAN single point, 10 runs (12 atoms): from 8 s (200 k-points, light settings) to 1.8 min (200 k-points, spin-polarised, light settings) on 4 vCPUs, summing to 6.0 min.", "r²SCAN single point (12 atoms, 525 k-points, spin-polarised): 4 s on one H100 GPU.", "r²SCAN relaxation (12 atoms, 240 k-points, spin-polarised, 8 steps): 28 s on 16 vCPUs (AMD EPYC).", "r²SCAN single point with band energies (12 atoms, 525 k-points, bands at 372 k-points, spin-polarised): 5 s on one H100 GPU.", "Together these used 34 vCPU-minutes and 9 s of an H100."]}}